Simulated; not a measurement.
{"material": "amorphous SiO₂/largely crystalline HfO₂ with an oxide layer of 75% B and 25% Lu", "family": "dipole layers between amorphous silica and largely crystalline hafnia", "design": {"dopant": "Lu", "codopant": "B", "share": 75}, "added_cations_1e14_per_cm2": {"B": 5.44, "Lu": 1.81}, "method": "Learned potentials made this structure. NEP89 quenched the two films, and PET-MAD relaxed them, and then, with every mass set to 25 u, melted the middle of the stack at 5000 K, held it at 3200 K for 4.5 ps, cooled it to 1400 K in 9 ps and then to 100 K, and relaxed it. r²SCAN at 500 eV (PAW, Γ point, dipole correction) then relaxed it for up to 12 steps, towards 0.12 eV/Å. Atoms tagged 0 stayed where the potentials put them, and those tagged 2 moved as one body. The undoped stacks' and crystalline oxides' values were calculated beforehand in the DFT code, with the same PAW files. A threshold shift is the vacuum step of a blank, which is the same stack with a layer of HfO₂, less this stack's.", "check_against_measurements": "This method missed its check: for six elements, differences between mean shifts were 0.32 V off, where 0.25 was allowed and predicting no change gives 0.44. That supports a large change's direction, and not its size. The other quantities are unchecked. No measured shift was compared for B. No measured shift was compared for Lu.", "limits": "There is no silicon channel, gate metal or fixed charge, and the layer was put at the interface by hand. The potentials have no explicit long-range electrostatics. PET-MAD's energies favour large dipoles more than r²SCAN's do, so it probably exaggerates differences between layers. The slab's free faces can set its gap. The melt's height is fixed by an assumed volume for each oxide, which the added thickness mostly repeats.", "note": "This is one small glass. Its step scatters from glass to glass by 0.6 to 1.2 V, depending on the layer, so only the mean of many is a prediction. A state's shares are as the DFT code divides it among the atoms, and another division would give other shares.", "zero_of_the_shifts": "The blank only adds HfO₂ to HfO₂, which should shift nothing, yet its vacuum step lies 0.26 ± 0.05 V from that of the stack with no layer, for an unknown cause. So the zero of these shifts is unsure by about that much, and those from the blank were mostly more negative than the measured ones. This layer's mean shift is negative from the blank and positive from the stack with no layer, so the calculation doesn't show which way it moves a threshold.", "threshold_shift_of_all_cells_V": {"mean": -0.133, "standard_error": 0.079, "cells": 128, "mean_from_the_stack_with_no_layer": 0.132}, "r2SCAN": {"vacuum_step_hafnia_less_silica_eV": -2.33, "slab_gap_eV": 3.862, "highest_filled_state_shares": {"O": 0.9, "Si": 0.02, "Hf": 0.0, "B": 0.0, "Lu": 0.08}, "lowest_empty_state_shares": {"O": 0.4, "Si": 0.0, "Hf": 0.6, "B": 0.0, "Lu": 0.0}, "threshold_shift_V": 0.505, "largest_force_left_eV_per_angstrom": 0.646, "dopants": {"B": {"effective_coordination_number": 2.96, "oxygen_bond_angstrom": 1.371, "share_of_its_oxygens_on_Si": 0.18, "share_of_its_oxygens_on_Hf": 0.76}, "Lu": {"effective_coordination_number": 3.84, "oxygen_bond_angstrom": 2.092, "share_of_its_oxygens_on_Si": 0.78, "share_of_its_oxygens_on_Hf": 0.22}}, "Si_O_Si_bridges": 44, "oxygens_on_one_Si": 8, "O_O_bonds": 0}, "structure_from_the_learned_potentials": {"cell_angstrom": [10.5, 10.5, 29.0], "elements": "O Si O O O O O O Si Si O O O Si O O O Si O O Si O O O Si Si O Si Si Si Si O O O O O O Si Si O Si O Si O O O O O Si Si O O O Si O O O Si O O Si O Si O O Si Si O O O O O Hf O O O Hf O O O O O O O O O Hf O Hf O O O O O O O Hf O O O O O Hf O Hf O O O Hf O Hf Hf Hf O O O Hf O Hf Hf O O O Hf Hf O Hf O Hf O O Hf O O O Hf O Hf Hf Hf O Hf O O O O B B O Lu O O B O B B O O O Lu O O O B", "tags": "11000011000111110101000110110001100010001001010111000100100101010110100021211122221122221212212211122111121222221212111121122122212211111212211111111111111111111111", "positions_angstrom": [[8.827, 3.143, 12.159], [0.811, 1.078, 9.448], [7.84, 9.416, 5.814], [8.157, 5.403, 7.604], [1.144, 0.239, 6.061], [3.814, 4.537, 5.802], [7.204, 8.9, 10.236], [6.938, 0.947, 9.757], [5.002, 1.686, 6.337], [2.759, 5.348, 6.764], [5.724, 2.92, 5.591], [5.095, 1.393, 12.347], [4.865, 10.051, 10.37], [4.727, 10.335, 11.974], [5.449, 6.782, 12.538], [5.126, 5.716, 10.186], [7.448, 3.324, 9.112], [8.706, 4.656, 11.619], [1.737, 1.59, 8.183], [3.219, 9.963, 12.329], [8.158, 5.497, 5.976], [0.932, 2.723, 5.863], [3.029, 6.828, 6.183], [9.217, 4.866, 10.05], [8.423, 9.005, 11.311], [9.995, 9.21, 8.867], [9.705, 8.603, 10.35], [1.477, 3.129, 11.554], [6.322, 9.556, 6.38], [4.019, 7.942, 6.798], [8.679, 4.283, 8.654], [7.135, 5.014, 11.627], [9.498, 5.687, 12.531], [1.177, 5.092, 6.663], [6.14, 9.698, 7.998], [0.122, 8.522, 5.818], [0.966, 2.537, 13.083], [4.744, 5.787, 8.66], [5.435, 4.437, 6.045], [9.903, 0.354, 8.916], [5.617, 5.414, 11.698], [5.652, 0.36, 5.72], [0.051, 3.935, 6.441], [4.756, 4.184, 12.367], [9.838, 3.474, 7.836], [5.155, 2.899, 10.191], [8.956, 8.503, 7.854], [1.507, 10.436, 10.401], [1.695, 9.716, 11.86], [6.253, 2.288, 9.199], [4.578, 7.365, 8.235], [5.369, 8.294, 5.967], [9.338, 4.465, 5.487], [6.414, 7.965, 13.091], [8.583, 6.984, 5.576], [2.973, 9.179, 6.708], [0.561, 2.354, 10.437], [1.333, 9.26, 6.665], [5.412, 1.902, 7.882], [2.936, 2.437, 11.464], [9.041, 8.372, 6.232], [5.735, 9.408, 12.818], [1.845, 1.586, 6.564], [8.653, 10.414, 12.01], [5.596, 4.886, 7.608], [4.507, 2.741, 11.649], [6.268, 9.992, 9.558], [3.397, 1.702, 6.154], [2.667, 6.574, 16.132], [3.217, 5.222, 8.347], [0.969, 8.95, 8.222], [6.674, 5.241, 5.347], [6.516, 7.823, 23.227], [1.957, 3.986, 19.158], [10.473, 6.084, 23.6], [9.316, 6.041, 20.057], [8.051, 9.549, 17.809], [1.264, 6.422, 19.139], [2.415, 9.58, 23.648], [5.22, 9.572, 23.597], [2.733, 4.325, 21.824], [0.014, 4.336, 21.637], [4.374, 0.831, 18.076], [9.679, 0.372, 17.354], [2.415, 6.075, 23.642], [7.989, 0.826, 21.836], [6.515, 0.824, 23.224], [7.661, 9.577, 23.653], [0.089, 4.404, 19.535], [0.02, 0.827, 21.64], [3.771, 7.86, 18.148], [10.465, 2.588, 23.591], [2.739, 0.825, 21.832], [7.447, 9.576, 15.918], [5.27, 7.817, 21.639], [7.992, 7.83, 21.843], [2.915, 9.804, 18.216], [1.152, 9.275, 18.998], [6.714, 2.59, 19.98], [5.262, 4.322, 21.631], [2.409, 2.58, 23.642], [6.535, 9.399, 19.15], [5.623, 0.766, 19.579], [9.261, 9.701, 19.874], [3.112, 2.616, 18.236], [0.022, 7.841, 21.648], [7.265, 3.835, 18.152], [7.986, 4.331, 21.83], [3.853, 6.074, 22.114], [7.656, 2.577, 23.642], [9.104, 6.08, 22.127], [1.265, 4.329, 23.22], [2.867, 5.871, 18.089], [5.268, 0.819, 21.636], [1.904, 1.121, 18.955], [5.218, 6.068, 23.592], [5.256, 7.778, 19.496], [7.914, 7.956, 12.46], [10.395, 7.8, 19.527], [8.003, 5.941, 17.622], [5.214, 2.575, 23.589], [0.839, 0.25, 12.907], [4.326, 4.347, 17.959], [1.271, 7.83, 23.23], [1.266, 0.829, 23.225], [4.115, 6.017, 19.973], [3.855, 9.576, 22.119], [7.661, 6.073, 23.651], [9.099, 2.58, 22.117], [6.54, 6.171, 19.159], [10.471, 9.588, 23.611], [3.85, 2.576, 22.113], [4.25, 2.575, 19.988], [9.125, 7.792, 17.944], [4.143, 9.614, 20.02], [10.123, 4.16, 16.004], [2.862, 2.199, 16.333], [6.511, 4.324, 23.219], [0.002, 0.813, 19.346], [9.108, 9.58, 22.131], [2.74, 7.828, 21.835], [5.573, 4.376, 19.546], [9.66, 2.582, 19.966], [9.812, 5.025, 17.803], [6.481, 7.726, 14.684], [1.291, 8.216, 12.109], [1.546, 1.311, 13.47], [2.658, 1.031, 15.708], [9.582, 2.002, 15.363], [9.334, 1.468, 13.106], [1.641, 4.622, 16.724], [10.436, 2.557, 17.432], [1.804, 5.617, 15.776], [2.525, 10.327, 16.338], [6.892, 8.322, 15.814], [9.864, 1.587, 16.661], [1.543, 4.693, 11.568], [8.423, 5.152, 15.839], [7.325, 1.272, 18.228], [0.882, 6.273, 12.7], [2.522, 1.133, 14.33], [0.863, 5.503, 14.765], [6.826, 7.622, 17.012], [7.282, 2.569, 18.704]]}, "structure_after_r2SCAN": {"cell_angstrom": [10.5, 10.5, 29.0], "elements": "O Si O O O O O O Si Si O O O Si O O O Si O O Si O O O Si Si O Si Si Si Si O O O O O O Si Si O Si O Si O O O O O Si Si O O O Si O O O Si O O Si O Si O O Si Si O O O O O Hf O O O Hf O O O O O O O O O Hf O Hf O O O O O O O Hf O O O O O Hf O Hf O O O Hf O Hf Hf Hf O O O Hf O Hf Hf O O O Hf Hf O Hf O Hf O O Hf O O O Hf O Hf Hf Hf O Hf O O O O B B O Lu O O B O B B O O O Lu O O O B", "tags": "11000011000111110101000110110001100010001001010111000100100101010110100021211122221122221212212211122111121222221212111121122122212211111212211111111111111111111111", "positions_angstrom": [[8.619, 3.083, 12.005], [0.794, 1.114, 9.43], [7.84, 9.416, 5.814], [8.157, 5.403, 7.604], [1.144, 0.239, 6.061], [3.814, 4.537, 5.802], [7.22, 8.903, 10.234], [6.94, 0.945, 9.759], [5.002, 1.686, 6.337], [2.759, 5.348, 6.764], [5.724, 2.92, 5.591], [5.078, 1.422, 12.332], [4.874, 10.041, 10.379], [4.749, 10.354, 11.974], [5.467, 6.811, 12.612], [5.108, 5.756, 10.202], [7.448, 3.324, 9.112], [8.683, 4.629, 11.592], [1.737, 1.59, 8.183], [3.241, 10.012, 12.374], [8.158, 5.497, 5.976], [0.932, 2.723, 5.863], [3.029, 6.828, 6.183], [9.222, 4.889, 10.044], [8.452, 8.992, 11.294], [9.995, 9.21, 8.867], [9.721, 8.555, 10.333], [1.504, 3.288, 11.366], [6.322, 9.556, 6.38], [4.019, 7.942, 6.798], [8.679, 4.283, 8.654], [7.174, 5.169, 11.622], [9.604, 5.466, 12.591], [1.177, 5.092, 6.663], [6.14, 9.698, 7.998], [0.122, 8.522, 5.818], [0.928, 2.831, 12.912], [4.744, 5.787, 8.66], [5.435, 4.437, 6.045], [9.903, 0.354, 8.916], [5.633, 5.47, 11.708], [5.652, 0.36, 5.72], [0.051, 3.935, 6.441], [4.809, 4.205, 12.359], [9.838, 3.474, 7.836], [5.166, 2.917, 10.175], [8.956, 8.503, 7.854], [1.529, 10.526, 10.408], [1.711, 9.885, 11.894], [6.259, 2.286, 9.192], [4.578, 7.365, 8.235], [5.369, 8.294, 5.967], [9.338, 4.465, 5.487], [6.462, 7.999, 13.111], [8.583, 6.984, 5.576], [2.973, 9.179, 6.708], [0.544, 2.435, 10.356], [1.333, 9.26, 6.665], [5.412, 1.902, 7.882], [2.933, 2.524, 11.405], [9.041, 8.372, 6.232], [5.771, 9.438, 12.822], [1.845, 1.586, 6.564], [8.729, 10.394, 11.983], [5.596, 4.886, 7.608], [4.515, 2.778, 11.625], [6.276, 9.99, 9.557], [3.397, 1.702, 6.154], [3.265, 6.873, 15.679], [3.217, 5.222, 8.347], [0.969, 8.95, 8.222], [6.674, 5.241, 5.347], [7.404, 8.145, 22.747], [2.879, 4.309, 18.656], [11.36, 6.407, 23.12], [10.172, 6.364, 19.548], [8.847, 9.845, 17.445], [2.096, 6.718, 18.65], [3.302, 9.903, 23.167], [6.106, 9.894, 23.116], [3.62, 4.647, 21.343], [0.901, 4.658, 21.157], [5.257, 1.105, 17.593], [10.442, 0.547, 16.87], [3.302, 6.397, 23.161], [8.876, 1.148, 21.356], [7.402, 1.146, 22.743], [8.548, 9.899, 23.173], [1.041, 4.744, 19.096], [0.907, 1.15, 21.16], [4.605, 8.155, 17.629], [11.352, 2.91, 23.111], [3.626, 1.148, 21.352], [7.914, 9.703, 15.677], [6.157, 8.14, 21.158], [8.879, 8.152, 21.362], [3.784, 10.089, 17.718], [2.002, 9.597, 18.48], [7.585, 2.873, 19.584], [6.15, 4.644, 21.151], [3.296, 2.902, 23.162], [7.429, 9.733, 18.865], [6.468, 1.06, 19.125], [10.145, 10.014, 19.411], [4.018, 2.909, 17.704], [0.909, 8.164, 21.167], [8.102, 4.112, 17.747], [8.873, 4.654, 21.35], [4.74, 6.397, 21.634], [8.543, 2.899, 23.162], [9.991, 6.402, 21.646], [2.152, 4.651, 22.74], [3.691, 6.149, 17.571], [6.155, 1.141, 21.156], [2.795, 1.442, 18.477], [6.105, 6.39, 23.112], [6.157, 8.044, 18.923], [7.949, 7.94, 12.443], [11.257, 8.149, 19.047], [8.884, 6.204, 17.414], [6.101, 2.898, 23.109], [0.919, 0.508, 12.891], [5.192, 4.666, 17.454], [2.158, 8.152, 22.75], [2.153, 1.151, 22.745], [4.963, 6.339, 19.468], [4.742, 9.898, 21.639], [8.548, 6.396, 23.171], [9.986, 2.903, 21.637], [7.459, 6.388, 18.959], [11.358, 9.91, 23.131], [4.737, 2.898, 21.632], [5.113, 2.879, 19.494], [9.909, 8.085, 17.508], [4.997, 9.904, 19.524], [10.759, 4.393, 15.562], [3.929, 2.461, 15.808], [7.398, 4.647, 22.739], [0.887, 1.151, 18.809], [9.995, 9.903, 21.651], [3.627, 8.15, 21.355], [6.403, 4.652, 19.087], [10.571, 2.91, 19.483], [10.628, 5.161, 17.4], [6.643, 7.862, 14.721], [1.185, 8.434, 12.157], [1.578, 1.648, 13.328], [3.32, 1.376, 15.286], [9.951, 2.288, 15.106], [9.35, 1.531, 12.999], [2.415, 4.796, 16.212], [11.303, 2.673, 16.953], [2.446, 5.864, 15.34], [3.287, 10.647, 15.873], [7.278, 8.493, 15.72], [10.528, 1.798, 16.257], [1.642, 4.842, 11.237], [9.146, 5.515, 15.564], [8.197, 1.568, 17.809], [0.888, 6.4, 12.376], [2.619, 1.667, 14.112], [1.42, 5.765, 14.394], [7.371, 7.843, 16.97], [8.149, 2.857, 18.317]]}, "run_times": ["melt and quench of 2 cells with the learned potential PET-MAD, 64 runs (164 atoms): 1,990 to 3,538 s each on 4 vCPUs (AMD EPYC, Intel Xeon).", "r²SCAN relaxation, 128 runs (164 atoms): 103 to 1,039 s each on 16 vCPUs (AMD EPYC, Intel Xeon).", "HSE06 single point, 4 runs (164 atoms): 439 to 869 s each on 16 vCPUs (AMD EPYC, Intel Xeon)."]}